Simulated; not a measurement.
{"material": "amorphous GeSb₄Te₇", "nominal_atomic_percent": {"Ge": 8.33, "Sb": 33.33, "Te": 58.33}, "how_its_cells_were_made": "A learned potential (a NEP) cooled 6 melts of about 102 atoms (starting temperature 1200 K) at 2.1 to 6.3 K/ps, under 0.3 GPa, and another, PET-MAD, annealed them. VASP, in r²SCAN+rVV10 without spin, then relaxed each glass's atoms and volume at 0 K. The melts were cooled under a load, which was chosen to bring six trial glasses near their measured densities. So fast a quench leaves more disorder than a real glass has, and the composition may really crystallise or unmix.", "remarks": ["Some of these results are doubtful; see the notes after them."], "cell": "Number 3 of 5. One cell's values scatter about the glass's.", "atoms_in_the_cell": {"Ge": 9, "Sb": 34, "Te": 60}, "structure": {"method": "A learned potential's quench, last relaxed in r²SCAN+rVV10 by our DFT code.", "cubic_cell_side_angstrom": 15.325, "positions_angstrom": {"Ge": [[7.86, 10.59, 10.38], [13.02, 14.95, 7.86], [10.09, 7.14, 3.79], [11.06, 11.07, 0.24], [14.78, 11.48, 14.29], [9.48, 3.46, 8.89], [15.24, 2.57, 5.37], [4.23, 13.28, 4.79], [13.25, 6.03, 9.52]], "Sb": [[6.14, 6.67, 1.01], [1.48, 14.14, 7.93], [0.86, 8.38, 7.95], [11.61, 6.08, 0.39], [4.54, 0.45, 10.2], [12.0, 4.72, 5.94], [14.59, 4.17, 12.96], [3.44, 0.41, 5.67], [7.39, 10.57, 2.47], [7.86, 0.74, 4.69], [0.58, 0.25, 13.61], [11.96, 13.93, 3.32], [5.04, 12.59, 12.45], [7.86, 9.74, 13.9], [14.29, 8.89, 10.16], [0.41, 11.41, 10.53], [2.52, 8.17, 15.02], [7.95, 13.16, 4.38], [11.5, 2.0, 14.09], [1.58, 7.18, 11.52], [9.35, 13.51, 12.42], [8.18, 7.53, 7.19], [3.49, 4.47, 4.17], [7.46, 1.12, 0.19], [0.16, 6.94, 4.24], [7.01, 6.03, 10.79], [5.77, 4.25, 7.17], [1.71, 1.05, 2.0], [0.02, 12.75, 1.33], [10.37, 0.85, 6.2], [12.31, 8.29, 6.74], [3.3, 9.58, 3.31], [10.48, 3.77, 12.01], [4.0, 3.2, 12.89]], "Te": [[10.48, 9.56, 5.07], [2.81, 7.49, 5.25], [14.72, 9.53, 5.75], [6.04, 9.26, 11.72], [0.16, 6.99, 13.97], [2.73, 2.57, 10.39], [12.94, 9.63, 14.32], [11.97, 9.96, 8.98], [2.51, 14.12, 0.24], [0.86, 4.01, 3.15], [12.65, 7.24, 2.72], [5.77, 3.31, 0.36], [8.56, 10.26, 7.91], [9.55, 13.97, 1.85], [7.29, 12.54, 14.4], [5.62, 13.35, 2.56], [9.54, 6.46, 9.46], [1.69, 10.77, 13.12], [6.6, 3.38, 9.76], [9.77, 2.11, 1.64], [0.6, 15.27, 4.38], [14.43, 12.63, 7.93], [6.59, 6.55, 3.79], [2.46, 13.9, 10.68], [0.9, 9.41, 1.68], [11.3, 14.58, 10.03], [4.37, 1.68, 3.27], [14.88, 5.5, 6.55], [6.86, 13.05, 10.31], [13.33, 3.81, 0.33], [5.9, 12.06, 6.37], [10.93, 13.22, 5.83], [9.98, 10.42, 11.92], [3.39, 5.92, 1.21], [9.08, 0.4, 8.74], [3.0, 3.83, 6.97], [15.24, 1.1, 8.4], [12.75, 11.37, 2.4], [6.13, 0.86, 6.9], [1.69, 2.89, 14.51], [12.72, 2.54, 4.29], [13.52, 1.68, 11.97], [0.41, 5.02, 10.15], [8.63, 1.04, 12.86], [2.48, 10.58, 8.78], [12.43, 3.56, 8.53], [13.75, 13.17, 12.52], [4.06, 6.04, 12.47], [2.08, 11.81, 4.54], [4.88, 0.11, 13.01], [9.14, 3.73, 6.17], [8.33, 5.12, 13.22], [11.59, 13.59, 14.37], [5.53, 7.1, 8.07], [14.29, 0.14, 0.66], [5.41, 9.52, 0.59], [9.33, 4.84, 1.58], [6.23, 9.32, 4.79], [9.24, 8.49, 1.55], [12.3, 5.95, 12.13]]}}, "density": {"method": "The volume that VASP's r²SCAN+rVV10 gave after the learned potential's quench.", "known_error": "It was about 4% under the measured density in 32 chalcogenide glasses and films.", "g_per_cm3": 5.74}, "thermal_conductivity": {"method": "Calculated by the harmonic theory of Allen and Feldman, in r²SCAN+rVV10 without spin, by our plane-wave PAW DFT code. That relaxed the cell's atoms again at its volume, to 0.003 eV/Å, and found its force constants by perturbation theory, at 300 eV and Γ. They were interpolated to 4×4×4 wavevectors, with the long-ranged forces of the Born charges. A mode's diffusivity sums its couplings to the others by the heat flux, and we gave that sum's delta function a Gaussian's standard deviation of 0.26 meV, which is four spacings of the lower half of the modes. The modes have Bose–Einstein statistics, and the structure is frozen at every temperature. Anharmonicity, the long free paths of sound waves, any electrons' heat and a film's interfaces are left out.", "known_error": "It usually reads low, and it failed its check on changes. For about 35 chalcogenide glasses and films at room temperature, it gave a median of about 0.75 of the measured value, and 0.6 to 1.15 for eight in ten. Most bulk selenides read about 0.7, as did Ge₂Sb₂Te₅, the best-measured film, while one laboratory's films and two Te-rich glasses mostly read high. It followed the changes among bulk Ge–Ga–Se glasses, but among like tellurides it did worse than assuming none. Other temperatures are unchecked, and many such glasses soften or crystallise below 600 K.", "cautions": ["Some of these results are doubtful; see the notes after them."], "at_300_k_w_per_m_k": 0.16, "along_x_y_and_z_at_300_k_w_per_m_k": [0.166, 0.169, 0.144], "by_temperature_w_per_m_k": {"100 K": 0.149, "150 K": 0.156, "200 K": 0.158, "250 K": 0.159, "300 K": 0.16, "400 K": 0.16, "500 K": 0.161, "600 K": 0.161}, "notes_on_the_results": {"cautions": ["In this cell, some interpolated modes away from Γ are imaginary, and are left out."]}}, "dielectric_response": {"method": "Perturbation theory in r²SCAN+rVV10 by our DFT code, on one shifted k-point, with the ions' part from the harmonic modes at Γ. One soft mode can dominate that part in a cell.", "known_error": "These weren't checked against measurements, and defect levels in a quenched cell's gap can inflate them. In 99 chalcogenide cells the electronic constant was a median 6% above that of a method in VASP, and the static one 9%. In this cell, the program warned that the k-points may be too few for this response.", "electronic_dielectric_constant": 20.3, "static_dielectric_constant": 86.4, "mean_born_charges_e": {"Ge": 2.33, "Sb": 3.19, "Te": -2.16}}, "notes_on_the_results": {"remarks": ["5 of the 6 melts showed Bragg peaks at first, and ended amorphous only when cooled again, faster.", "1 of the 6 melts ended with crystallites or stacked layers, and is left out."]}, "run_times": ["r²SCAN+rVV10 relaxation, perturbation theory with a field and Allen–Feldman sums in our DFT code (103 atoms): 3,702 s on 16 vCPUs (AMD EPYC)."]}